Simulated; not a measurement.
{"formula": "Rb6AuI2Cl3", "space_group": "C2/m", "property": "orbital make-up of the electronic states", "method": {"name": "r²SCAN+rVV10, with Löwdin's projections of the states", "program": "our DFT code", "known_error": "In our tests on 61 crystals, our DFT code and VASP agreed within 0.05 eV on a centre and 1 point on a share nine times in ten, but another choice of orbitals often changes a share by 10 to 60% of itself, and typically moves a centre by 0.1 eV, or by 0.3 for an early metal's d and 0.7 for a metal's p."}, "notes": ["Our DFT code projects the states on free atoms' orbitals, made orthogonal by Löwdin's method, and our own script averages over energy, so counts and shares are approximate.", "A shell's centre is the mean energy of the middle 80% of its filled states, over all its element's atoms, and its marks are the means around their 10% and 90% points. Its count includes its share of the bonds, so a formally empty shell has one too.", "Energies are from the valence-band top, and states are counted down to −12 eV, or −17 for Rb 4p, I 5p and Cl 3p. A shell may have gaps between its marks, so its centre is a mean and needn't be a level. Weight in a distant band can pull a mark far out, and the centre too.", "The shares of the highest filled and the lowest empty state are means over any states that are degenerate with them. Those within 0.3 eV can differ, since a flatter band nearby can outweigh that state.", "These states are calculated without spin–orbit coupling, which would split Au 5d, I 5p and Rb 4p.", "The remaining notes are on the crystal's structure and ground state.", "In our tests on compounds of Rh, Ir, Pd, Pt or Au with oxygen or a halogen, the gap in r²SCAN+rVV10 was typically 30 to 50% narrower than HSE06's, which may itself be too wide."], "caution": "Some of these results are doubtful; see the notes after them.", "structure": {"cell": {"a": 21.171, "b": 4.826, "c": 9.727, "beta": 103.97}, "sites": [["Rb", "4i", 0.1596, 0, 0.6001], ["Rb", "4i", 0.1693, 0, 0.0633], ["Rb", "4i", 0.4929, 0, 0.2553], ["Au", "2a", 0, 0, 0], ["I", "4i", 0.334, 0, 0.6685], ["Cl", "2c", 0, 0, 0.5], ["Cl", "4i", 0.3323, 0, 0.1658]], "relaxed_in": "r²SCAN+rVV10", "starting_structure": "a calculated one from the Alexandria database"}, "values": {"filled_shells": {"Rb 4p": {"electrons_per_atom": 6.0, "centre_eV": -9.85, "lower_mark_eV": -10.0, "upper_mark_eV": -9.7}, "Au 5d": {"electrons_per_atom": 10.0, "centre_eV": -1.0, "lower_mark_eV": -1.1, "upper_mark_eV": -0.9}, "I 5p": {"electrons_per_atom": 5.7, "centre_eV": -0.95, "lower_mark_eV": -1.3, "upper_mark_eV": -0.6}, "Cl 3p": {"electrons_per_atom": 5.8, "centre_eV": -1.97, "lower_mark_eV": -2.2, "upper_mark_eV": -1.8}}, "shares_within_0.3_eV_of_the_valence_band_top_percent": {"I 5p": 15, "Au 5d": 2, "Cl 3p": 2, "the rest": 81}, "shares_within_0.3_eV_of_the_conduction_band_bottom_percent": {"Cl 3p": 2, "I 5p": 2, "the rest": 97}, "shares_of_the_highest_filled_state_percent": {"I 5p": 3, "Au 5d": 2, "Cl 3p": 1, "the rest": 94}, "shares_of_the_lowest_empty_state_percent": {"I 5p": 3, "Cl 3p": 1, "the rest": 96}}, "ground_state": {"method": "r²SCAN+rVV10", "program": "our DFT code", "energy_above_hull_meV_per_atom": 35, "magnetic_order": "none"}, "notes_on_the_results": {"notes": ["The highest energy at which Rb 4p holds most of the states is −9.58 eV, and the next band begins 7.30 eV above that.", "The rest of the states lies in shells that aren't named, such as most elements' outer s, or in no orbital, as between the atoms. At the valence-band top and conduction-band bottom it is so large that the named shells are a poor description. Most metals' empty p shells aren't projected on, so their neighbours' counts and shares take in part of that weight."]}, "run_times": {"this_property": ["Our DFT code, r²SCAN+rVV10 single point with density of states (12 atoms, 108 k-points, 864-point k-mesh for the density of states): 75 s on 16 vCPUs (Intel Xeon)."]}}